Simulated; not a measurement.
{"formula": "La2SiBC", "space_group": "P2_1/m", "property": "Bader charges", "method": {"name": "r²SCAN, with Bader's analysis of the density", "program": "our DFT code", "known_error": "In our tests on over 100 crystals, our DFT code's and VASP's mean charges of an element differed by 0.01 e in the median, and by about 0.3 e at most, in perchlorates, where our DFT code's match a calculation with all the electrons."}, "notes": ["A Bader charge is not an oxidation state: in a salt it's usually smaller, and in an alloy it also counts how the atoms share the space.", "Our own script averages the atoms' charges, and gives any maximum of the density on a bond between two like atoms of a non-metal or metalloid to those atoms.", "Electrons between the atoms, as in an electride, count as an atom's unless the density has a maximum there."], "structure": {"cell": {"a": 6.468, "b": 3.751, "c": 8.682, "beta": 109.19}, "sites": [["La", "2e", 0.2184, 0.25, 0.3974], ["La", "2e", 0.2234, 0.25, 0.9617], ["Si", "2e", 0.6369, 0.25, 0.2905], ["B", "2e", 0.5592, 0.25, 0.7586], ["C", "2e", 0.8083, 0.25, 0.8258]], "relaxed_in": "r²SCAN", "starting_structure": "a calculated one from the Alexandria database"}, "values": {"mean_charges_e": {"La": 1.51, "Si": -0.85, "B": 0.03, "C": -2.21}, "mean_basin_volumes_Å3": {"La": 22.5, "Si": 26.3, "B": 10.9, "C": 17.2}}, "ground_state": {"method": "r²SCAN", "program": "our DFT code", "energy_above_hull_meV_per_atom": 67, "magnetic_order": "none"}, "run_times": {"this_property": ["Our DFT code, r²SCAN single point with Bader charges (10 atoms, 432 k-points): 11 s on 16 vCPUs (Intel Xeon)."]}}